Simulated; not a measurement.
{"material": "amorphous SiO₂/largely crystalline HfO₂ with an oxide layer of 75% Ti and 25% Y", "family": "dipole layers between amorphous silica and largely crystalline hafnia", "design": {"dopant": "Ti", "codopant": "Y", "share": 25}, "added_cations_1e14_per_cm2": {"Ti": 5.44, "Y": 1.81}, "method": "Learned potentials made this structure. NEP89 quenched the two films, and PET-MAD relaxed them, and then, with every mass set to 25 u, melted the middle of the stack at 5000 K, held it at 3200 K for 4.5 ps, cooled it to 1400 K in 9 ps and then to 100 K, and relaxed it. r²SCAN at 500 eV (PAW, Γ point, dipole correction) then relaxed it for up to 12 steps, towards 0.12 eV/Å. Atoms tagged 0 stayed where the potentials put them, and those tagged 2 moved as one body. The undoped stacks' and crystalline oxides' values were calculated beforehand in the DFT code, with the same PAW files. A threshold shift is the vacuum step of a blank, which is the same stack with a layer of HfO₂, less this stack's.", "check_against_measurements": "This method missed its check: for six elements, differences between mean shifts were 0.32 V off, where 0.25 was allowed and predicting no change gives 0.44. That supports a large change's direction, and not its size. The other quantities are unchecked. Measured with Ti alone, in other stacks: about +0.25 V for 1 nm of its oxide (Maeng et al., Applied Physics Letters 96, 082905, 2010). Measured with Y alone, in other stacks: −0.14 V for 0.1 nm of its oxide, and −0.22 V for 0.7 nm (Zheng et al., IEEE Transactions on Electron Devices, 2022).", "limits": "There is no silicon channel, gate metal or fixed charge, and the layer was put at the interface by hand. The potentials have no explicit long-range electrostatics. PET-MAD's energies favour large dipoles more than r²SCAN's do, so it probably exaggerates differences between layers. The slab's free faces can set its gap. The melt's height is fixed by an assumed volume for each oxide, which the added thickness mostly repeats.", "note": "This is one small glass. Its step scatters from glass to glass by 0.6 to 1.2 V, depending on the layer, so only the mean of many is a prediction. A state's shares are as the DFT code divides it among the atoms, and another division would give other shares.", "zero_of_the_shifts": "The blank only adds HfO₂ to HfO₂, which should shift nothing, yet its vacuum step lies 0.26 ± 0.05 V from that of the stack with no layer, for an unknown cause. So the zero of these shifts is unsure by about that much, and those from the blank were mostly more negative than the measured ones. This layer's mean shift is negative from the blank and positive from the stack with no layer, so the calculation doesn't show which way it moves a threshold.", "threshold_shift_of_all_cells_V": {"mean": -0.105, "standard_error": 0.063, "cells": 127, "mean_from_the_stack_with_no_layer": 0.158}, "r2SCAN": {"vacuum_step_hafnia_less_silica_eV": -1.173, "slab_gap_eV": 2.98, "highest_filled_state_shares": {"O": 0.94, "Si": 0.01, "Hf": 0.0, "Ti": 0.03, "Y": 0.02}, "lowest_empty_state_shares": {"O": 0.19, "Si": 0.01, "Hf": 0.0, "Ti": 0.8, "Y": 0.0}, "threshold_shift_V": -0.117, "largest_force_left_eV_per_angstrom": 0.117, "dopants": {"Ti": {"effective_coordination_number": 4.17, "oxygen_bond_angstrom": 1.863, "share_of_its_oxygens_on_Si": 0.45, "share_of_its_oxygens_on_Hf": 0.32}, "Y": {"effective_coordination_number": 5.73, "oxygen_bond_angstrom": 2.306, "share_of_its_oxygens_on_Si": 0.3, "share_of_its_oxygens_on_Hf": 0.5}}, "Si_O_Si_bridges": 41, "oxygens_on_one_Si": 14, "O_O_bonds": 0}, "structure_from_the_learned_potentials": {"cell_angstrom": [10.5, 10.5, 29.0], "elements": "O Si O Si O O O Si Si Si Si O O O O O O O Si O O O O O O O O Si Si O O O Si Si Si Si O O O O O Si O Si Si O O Si O O O Si Si Si O O Si O O O O O O O O O O Si Si O O Si O O O Hf Hf O O O O Hf Hf O O Hf O O O Hf Hf O Hf O O O O O O Hf Hf Hf O Hf Hf O O O O O O O O O Hf Hf Hf O O O O Hf Hf O O O Hf O O Hf O Hf Hf O Hf O O O O Hf O O O O Ti O O Ti O O O O Ti O Ti Y Y Ti O O O O O O Ti O O", "tags": "00011100100010000111001100100010110000110000111000011111110011111011111012211122112222122111112111222211121111111112222122222211112121212212222211111111111111111111111", "positions_angstrom": [[5.39, 8.342, 5.784], [2.246, 3.444, 5.868], [2.34, 6.485, 7.852], [2.423, 7.884, 11.605], [8.791, 5.14, 10.444], [5.156, 0.071, 12.745], [1.194, 2.421, 5.15], [0.856, 8.887, 6.366], [8.942, 3.976, 9.355], [4.861, 2.137, 6.483], [2.404, 6.354, 6.223], [0.125, 1.775, 7.476], [9.695, 9.581, 10.387], [1.341, 10.381, 5.929], [5.27, 7.155, 8.1], [6.27, 3.005, 6.494], [5.158, 4.375, 8.343], [1.758, 5.022, 14.107], [2.472, 2.48, 11.002], [6.37, 8.232, 12.794], [3.773, 2.955, 5.576], [7.704, 4.504, 8.378], [9.071, 7.416, 11.586], [4.163, 3.908, 16.678], [3.962, 6.274, 5.854], [1.108, 8.76, 7.964], [2.546, 8.07, 9.999], [6.443, 4.4, 7.347], [5.823, 9.786, 6.398], [7.312, 9.922, 5.809], [7.38, 0.186, 10.186], [1.628, 7.661, 5.628], [3.381, 8.745, 16.255], [8.001, 4.718, 15.05], [0.986, 2.712, 8.456], [5.941, 8.342, 8.955], [6.418, 5.698, 6.355], [5.719, 9.681, 8.027], [2.815, 1.254, 12.008], [0.979, 8.523, 12.084], [4.353, 1.982, 8.034], [0.433, 1.247, 5.972], [5.031, 0.62, 5.924], [8.786, 10.09, 6.362], [9.889, 8.821, 11.82], [5.324, 8.696, 10.434], [3.632, 8.613, 12.376], [1.553, 7.498, 8.866], [9.752, 8.802, 6.099], [9.444, 0.815, 5.51], [1.853, 4.984, 5.533], [1.64, 5.111, 12.513], [9.878, 6.198, 10.905], [5.182, 9.076, 12.042], [9.065, 9.298, 13.114], [3.725, 3.247, 10.329], [7.358, 1.737, 10.601], [6.094, 2.466, 9.953], [0.121, 3.906, 9.103], [8.699, 10.322, 7.977], [7.573, 8.268, 9.169], [9.511, 4.391, 15.557], [7.383, 3.409, 14.295], [0.327, 6.752, 9.681], [1.592, 1.935, 9.746], [2.088, 3.343, 7.467], [2.562, 6.29, 11.896], [8.38, 9.681, 9.419], [4.81, 3.025, 9.184], [8.641, 2.504, 9.952], [7.324, 1.794, 12.202], [5.295, 6.881, 6.498], [4.765, 7.841, 16.243], [7.78, 0.591, 23.845], [7.452, 9.341, 22.032], [4.685, 5.961, 19.787], [7.38, 0.734, 18.517], [0.889, 7.51, 20.23], [10.221, 0.596, 23.795], [4.924, 9.347, 21.836], [3.567, 0.398, 19.862], [2.172, 4.056, 18.358], [1.09, 4.091, 22.321], [2.529, 4.09, 23.847], [4.971, 7.596, 23.794], [8.926, 5.841, 23.421], [8.468, 2.4, 18.091], [7.78, 4.091, 23.85], [2.203, 2.341, 22.033], [9.894, 2.448, 19.668], [5.004, 5.739, 16.448], [3.273, 9.298, 17.844], [7.108, 4.015, 18.419], [6.096, 0.52, 20.158], [2.53, 0.59, 23.847], [9.47, 0.604, 15.503], [8.841, 7.586, 19.653], [0.764, 0.664, 20.1], [7.452, 2.342, 22.034], [3.675, 5.84, 23.422], [3.676, 9.34, 23.421], [6.34, 4.093, 22.322], [0.639, 6.005, 18.061], [9.958, 5.998, 19.772], [9.75, 9.354, 19.716], [2.202, 9.341, 22.033], [3.616, 4.142, 19.849], [8.733, 0.685, 20.037], [2.36, 2.069, 14.619], [0.838, 4.096, 20.079], [0.64, 2.392, 18.097], [1.711, 4.128, 16.349], [7.207, 8.629, 15.329], [8.784, 9.872, 17.875], [4.582, 2.278, 19.741], [1.089, 0.591, 22.322], [8.926, 2.342, 23.423], [10.221, 4.096, 23.791], [10.175, 2.348, 21.837], [5.974, 7.658, 20.229], [7.781, 7.591, 23.846], [1.09, 7.591, 22.319], [8.926, 9.341, 23.421], [2.53, 7.59, 23.845], [10.174, 9.35, 21.835], [10.174, 5.85, 21.836], [4.849, 9.294, 19.65], [0.694, 9.166, 18.318], [5.963, 2.325, 18.261], [2.015, 7.568, 18.498], [2.202, 5.84, 22.032], [1.966, 0.549, 18.455], [6.34, 7.591, 22.321], [3.089, 2.232, 18.309], [6.339, 0.59, 22.32], [8.004, 6.122, 14.203], [7.453, 5.84, 22.035], [10.221, 7.596, 23.792], [5.97, 5.752, 18.302], [3.675, 2.34, 23.423], [4.925, 2.347, 21.838], [4.97, 4.095, 23.794], [4.971, 0.593, 23.793], [4.924, 5.85, 21.837], [7.88, 7.966, 13.793], [5.942, 9.852, 17.786], [6.986, 4.876, 16.349], [5.885, 9.665, 15.93], [1.255, 0.3, 16.551], [6.446, 0.752, 15.265], [1.802, 3.635, 11.896], [0.135, 5.556, 12.167], [6.503, 1.922, 13.815], [2.124, 7.74, 16.23], [3.231, 3.855, 15.106], [0.507, 6.112, 15.694], [0.365, 2.245, 15.834], [10.076, 9.722, 16.414], [8.772, 4.37, 19.544], [9.962, 8.078, 15.61], [4.293, 5.278, 14.645], [3.336, 5.952, 18.019], [4.699, 2.474, 13.886], [3.896, 9.957, 15.271], [3.591, 1.022, 13.649], [6.112, 4.03, 20.205], [3.508, 7.696, 19.861]]}, "structure_after_r2SCAN": {"cell_angstrom": [10.5, 10.5, 29.0], "elements": "O Si O Si O O O Si Si Si Si O O O O O O O Si O O O O O O O O Si Si O O O Si Si Si Si O O O O O Si O Si Si O O Si O O O Si Si Si O O Si O O O O O O O O O O Si Si O O Si O O O Hf Hf O O O O Hf Hf O O Hf O O O Hf Hf O Hf O O O O O O Hf Hf Hf O Hf Hf O O O O O O O O O Hf Hf Hf O O O O Hf Hf O O O Hf O O Hf O Hf Hf O Hf O O O O Hf O O O O Ti O O Ti O O O O Ti O Ti Y Y Ti O O O O O O Ti O O", "tags": "00011100100010000111001100100010110000110000111000011111110011111011111012211122112222122111112111222211121111111112222122222211112121212212222211111111111111111111111", "positions_angstrom": [[5.39, 8.342, 5.784], [2.246, 3.444, 5.868], [2.34, 6.485, 7.852], [2.499, 7.849, 11.527], [8.796, 5.158, 10.442], [5.164, 0.054, 12.57], [1.194, 2.421, 5.15], [0.856, 8.887, 6.366], [8.948, 3.992, 9.347], [4.861, 2.137, 6.483], [2.404, 6.354, 6.223], [0.125, 1.775, 7.476], [9.775, 9.589, 10.276], [1.341, 10.381, 5.929], [5.27, 7.155, 8.1], [6.27, 3.005, 6.494], [5.158, 4.375, 8.343], [1.907, 5.164, 13.962], [2.471, 2.501, 10.969], [6.447, 8.284, 12.781], [3.773, 2.955, 5.576], [7.704, 4.504, 8.378], [9.116, 7.5, 11.564], [4.534, 4.23, 16.486], [3.962, 6.274, 5.854], [1.108, 8.76, 7.964], [2.585, 8.12, 9.937], [6.443, 4.4, 7.347], [5.823, 9.786, 6.398], [7.312, 9.922, 5.809], [7.403, 0.171, 10.186], [1.628, 7.661, 5.628], [3.65, 9.086, 16.048], [8.362, 4.998, 14.932], [0.986, 2.712, 8.456], [5.941, 8.342, 8.955], [6.418, 5.698, 6.355], [5.719, 9.681, 8.027], [2.918, 1.343, 11.997], [1.066, 8.507, 12.027], [4.353, 1.982, 8.034], [0.433, 1.247, 5.972], [5.031, 0.62, 5.924], [8.786, 10.09, 6.362], [10.009, 8.884, 11.719], [5.332, 8.645, 10.421], [3.708, 8.465, 12.383], [1.553, 7.498, 8.866], [9.752, 8.802, 6.099], [9.444, 0.815, 5.51], [1.853, 4.984, 5.533], [1.648, 5.129, 12.393], [9.87, 6.232, 10.901], [5.208, 9.032, 12.01], [9.206, 9.484, 12.97], [3.684, 3.317, 10.28], [7.379, 1.73, 10.573], [6.056, 2.443, 10.017], [0.121, 3.906, 9.103], [8.699, 10.322, 7.977], [7.579, 8.266, 9.162], [9.84, 4.693, 15.509], [7.842, 3.734, 14.061], [0.328, 6.767, 9.678], [1.596, 1.913, 9.731], [2.088, 3.343, 7.467], [2.566, 6.232, 11.655], [8.396, 9.672, 9.403], [4.808, 3.027, 9.189], [8.628, 2.508, 9.887], [7.518, 1.781, 12.171], [5.295, 6.881, 6.498], [5.039, 8.19, 16.019], [8.042, 0.956, 23.618], [7.714, 9.706, 21.804], [4.984, 6.327, 19.554], [7.663, 1.075, 18.297], [1.152, 7.872, 20.007], [10.483, 0.961, 23.567], [5.185, 9.712, 21.608], [3.835, 0.756, 19.635], [2.435, 4.419, 18.227], [1.351, 4.456, 22.093], [2.791, 4.454, 23.62], [5.232, 7.96, 23.566], [9.188, 6.206, 23.193], [8.748, 2.733, 17.877], [8.042, 4.456, 23.622], [2.464, 2.706, 21.805], [10.159, 2.794, 19.442], [5.29, 6.064, 16.245], [3.564, 9.642, 17.627], [7.388, 4.346, 18.196], [6.364, 0.885, 19.935], [2.792, 0.955, 23.619], [9.793, 0.97, 15.219], [9.121, 7.948, 19.39], [1.036, 1.028, 19.88], [7.714, 2.707, 21.806], [3.936, 6.205, 23.194], [3.937, 9.704, 23.193], [6.601, 4.457, 22.094], [0.94, 6.349, 17.865], [10.221, 6.359, 19.55], [10.041, 9.704, 19.487], [2.464, 9.706, 21.805], [3.894, 4.508, 19.66], [9.001, 1.027, 19.818], [2.777, 2.418, 14.521], [1.098, 4.454, 19.885], [0.925, 2.744, 17.89], [2.043, 4.499, 16.222], [7.524, 8.872, 15.231], [9.097, 10.248, 17.636], [4.869, 2.635, 19.514], [1.35, 0.956, 22.094], [9.188, 2.706, 23.195], [10.483, 4.461, 23.564], [10.437, 2.713, 21.609], [6.249, 8.02, 20.0], [8.042, 7.956, 23.619], [1.352, 7.956, 22.091], [9.187, 9.706, 23.194], [2.792, 7.954, 23.617], [10.436, 9.715, 21.608], [10.435, 6.215, 21.608], [5.118, 9.65, 19.446], [1.002, 9.535, 18.109], [6.244, 2.656, 18.031], [2.3, 7.928, 18.293], [2.464, 6.204, 21.805], [2.248, 0.924, 18.246], [6.601, 7.956, 22.093], [3.372, 2.61, 18.108], [6.601, 0.955, 22.093], [8.384, 6.407, 14.119], [7.714, 6.205, 21.807], [10.483, 7.961, 23.564], [6.284, 6.111, 18.081], [3.937, 2.705, 23.195], [5.186, 2.712, 21.611], [5.232, 4.46, 23.566], [5.232, 0.957, 23.565], [5.185, 6.214, 21.61], [8.046, 8.171, 13.649], [6.252, 10.13, 17.617], [7.26, 5.132, 16.144], [6.19, 9.904, 15.786], [1.549, 0.662, 16.334], [6.77, 1.024, 15.192], [1.705, 3.633, 11.818], [0.13, 5.607, 12.168], [6.911, 2.227, 13.794], [2.42, 8.062, 16.023], [3.486, 4.188, 14.992], [0.795, 6.453, 15.531], [0.689, 2.6, 15.604], [10.383, 10.097, 16.183], [9.057, 4.724, 19.299], [10.311, 8.438, 15.447], [4.483, 5.65, 14.476], [3.647, 6.306, 17.812], [5.132, 2.63, 13.594], [4.174, 10.312, 15.095], [3.94, 1.238, 13.527], [6.388, 4.38, 19.972], [3.778, 8.057, 19.655]]}, "run_times": ["melt and quench of 2 cells with the learned potential PET-MAD, 64 runs (167 atoms): 3,027 to 7,310 s each on 4 vCPUs (AMD EPYC, Intel Xeon).", "r²SCAN relaxation, 128 runs (167 atoms): 113 to 884 s each on 16 vCPUs (AMD EPYC, Intel Xeon).", "HSE06 single point, 4 runs (167 atoms): 478 to 940 s each on 16 vCPUs (AMD EPYC, Intel Xeon)."]}